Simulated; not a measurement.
{"formula": "KPdPS4", "space_group": "I4/mcm", "property": "band gap", "method": {"name": "HSE06, without phonons or spin–orbit coupling, but for the values that name the coupling", "program": "dft", "known_error": "In our tests on nine compounds of Pd, Pt or Ir without moments, none an oxide, fluoride or chloride, HSE06 missed the measured gap by 0.3 eV on average, either way."}, "notes": ["Coordinates of k are in the reciprocal axes of the conventional cell."], "values": {"band_gap_eV": 2.48, "gap_type": "indirect", "valence_top_at": "zone-boundary point k = (0, 0, 1)", "conduction_bottom_at": "zone-boundary point k = (0.5, 0.5, 0)", "least_direct_gap_eV": 2.69, "least_direct_gap_at": "zone-boundary point k = (0.5, 0.5, 0)", "band_gap_with_spin_orbit_eV": 2.48}, "structure": {"cell": {"a": 7.76, "c": 12.323}, "sites": [["K", "4a", 0, 0, 0.25], ["Pd", "4d", 0, 0.5, 0], ["P", "4b", 0, 0.5, 0.25], ["S", "16l", 0.1418, 0.6418, 0.1412]], "relaxed_in": "r²SCAN+rVV10", "starting_structure": "a calculated one from the Open Quantum Materials Database"}, "ground_state": {"method": "r²SCAN+rVV10", "program": "dft", "energy_above_hull_meV_per_atom": 0, "band_gap_eV": 1.52, "magnetic_order": "none"}, "notes_on_the_results": {"notes": ["Spin–orbit coupling doesn't change the gap in r²SCAN on this structure, and so is taken not to change HSE06's."]}, "run_times": {"this_property": ["HSE06 single point with band energies (14 atoms, 3×3×3 k-mesh, bands at 4 k-points): 19 s on 16 vCPUs (Intel Xeon).", "r²SCAN single point, 2 runs (14 atoms): 16 s (3×3×3 k-mesh) and 18 s (5×5×5 k-mesh) on 4 vCPUs (Intel Xeon).", "r²SCAN single point with band energies, 2 runs (14 atoms, 3×3×3 k-mesh): 14 s (bands at 7 k-points) and 28 s (bands at 30 k-points) on 4 vCPUs (Intel Xeon).", "r²SCAN+SOC single point with band energies (14 atoms, 3×3×3 k-mesh, with a search for the band edges over many further k-points): 9 s on 16 vCPUs (Intel Xeon).", "Together these used 13 vCPU-minutes.", "Of these, the runs added for a study of the band edges with spin–orbit coupling (methods run: r²SCAN, r²SCAN+SOC) used 7.5 vCPU-minutes.", "A calculation may also rest on runs that weren't added for it."]}}